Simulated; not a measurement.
{"formula": "LiLa2FeO6", "space_group": "R-3", "property": "electric field gradients and quadrupole couplings", "method": {"name": "r²SCAN+U (U = 2.5 eV on Fe)", "program": "dft", "known_error": "In our tests on 74 crystals, none a known magnet or with a U, 83 quadrupole couplings lay typically 10% from the measured ones, but small ones can be far off, and in four salts with nearly degenerate d orbitals Fe's Mössbauer splittings were mostly 1.6 to 3 times too large."}, "notes": ["The gradients are for atoms at rest. Vzz is the tensor's principal value of largest size. A coupling is the size of eQVzz/h, for the isotope's tabulated quadrupole moment Q (Stone, IAEA, INDC(NDS)-0833, 2021).", "The gradients are those of the magnetic state, whose order, uneven filling of the orbitals or slight distortion can give a site a gradient or an asymmetry that the structure's symmetry forbids. Where it makes a site's atoms differ, the largest is given. An NQR line leaves out the hyperfine field of that order, which would split it.", "The remaining notes are on the crystal's structure and ground state.", "In our tests on oxides, the gap in r²SCAN with a U missed measured ones by 0.5 eV on average, and was about as often too wide as too narrow.", "r²SCAN+U can choose the wrong magnetic order, or give one to a crystal that really has none."], "values": {"sites": {"Li": {"Vzz_1e21_V_per_m2": 0.029, "asymmetry": 0.01, "isotope": "7Li", "quadrupole_coupling_size_MHz": 0.028, "highest_NQR_line_MHz": 0.014}, "La": {"Vzz_1e21_V_per_m2": 4.33, "asymmetry": 0.01, "Vzz_axis": "along c", "isotope": "139La", "quadrupole_coupling_size_MHz": 21.6, "highest_NQR_line_MHz": 4.63}, "Fe": {"Vzz_1e21_V_per_m2": 0.23, "asymmetry": 0.21}, "O": {"Vzz_1e21_V_per_m2": 8.1, "asymmetry": 0.12, "isotope": "17O", "quadrupole_coupling_size_MHz": 5.01, "highest_NQR_line_MHz": 1.5}}}, "structure": {"cell": {"a": 5.459, "c": 13.111}, "sites": [["Li", "3a", 0, 0, 0], ["La", "6c", 0, 0, 0.2497], ["Fe", "3b", 0, 0, 0.5], ["O", "18f", 0.0176, 0.4599, 0.2472]], "relaxed_in": "r²SCAN+U (U = 2.5 eV on Fe)", "starting_structure": "a calculated one from the Materials Project"}, "ground_state": {"method": "r²SCAN+U", "program": "dft", "energy_above_hull_meV_per_atom": 0, "magnetic_order": "antiferromagnetic"}, "run_times": {"this_property": ["r²SCAN+U single point with electric field gradients (20 atoms, 200 k-points, spin-polarised): 62 s on 16 vCPUs (AMD EPYC)."]}}